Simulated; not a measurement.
{"formula": "Ca3LaAu2", "space_group": "Pmc2_1", "property": "Mössbauer parameters", "of": {"nucleus": "197Au"}, "method": {"name": "r²SCAN", "program": "dft", "known_error": "Those of linear gold(I) were 11 to 38% too small, and those of square-planar gold(III) up to 1.9 mm/s off, most of all where the measured one is near zero."}, "notes": ["Spin–orbit coupling is left out, which can move the gradients at and beside Au. In our tests it moved some heavy elements' by next to nothing, and Bi's in Bi₂Se₃ by over half.", "The line was fitted to shifts from −1.47 to +2.45 mm/s, so one outside that range may be further off."], "structure": {"cell": {"a": 4.131, "b": 10.87, "c": 8.085}, "sites": [["Ca", "2a", 0, 0.0647, 0], ["Ca", "2a", 0, 0.2867, 0.3144], ["Ca", "2b", 0.5, 0.1929, 0.6588], ["La", "2b", 0.5, 0.4469, 0.9715], ["Au", "2a", 0, 0.4047, 0.686], ["Au", "2b", 0.5, 0.0818, 0.2944]], "relaxed_in": "r²SCAN", "starting_structure": "a calculated one from the Alexandria database"}, "values": {"sites": {"Au1": {"isomer_shift_mm_per_s": null, "quadrupole_splitting_mm_per_s": -2.18, "Vzz_1e21_V_per_m2": -20.2, "asymmetry": 0.32, "Vzz_axis": "at 42° to its shortest bond (to Ca)"}, "Au2": {"isomer_shift_mm_per_s": null, "quadrupole_splitting_mm_per_s": -0.68, "Vzz_1e21_V_per_m2": -6.39, "asymmetry": 0.2, "Vzz_axis": "at 44° to its shortest bond (to Ca)"}}}, "ground_state": {"method": "r²SCAN", "program": "dft", "energy_above_hull_meV_per_atom": 27, "magnetic_order": "none"}, "notes_on_the_results": {"notes": ["The parameters are for atoms at rest. Velocities are for the γ ray of 77.3 keV. The splitting has the sign of eQVzz, for the ground level's tabulated quadrupole moment Q of +547 mb (Stone, IAEA, INDC(NDS)-0833, 2021). A site's number counts its element's sites in the structure's order.", "At Au1 the isomer shift comes out as +7.44 mm/s.", "At Au2 the isomer shift comes out as +7.11 mm/s.", "By Löwdin's projections in the DFT code, Au1's d orbitals hold 9.59 electrons, and dxy + dx²−y² − (dxz + dyz)/2 − dz² is −0.02, with z along the axis of Vzz; Au2's d orbitals hold 9.68 electrons, and dxy + dx²−y² − (dxz + dyz)/2 − dz² is +0.01, with z along the axis of Vzz. These counts move charge from anions to cations, so they compare only between sites with like neighbours, and to about 0.03 electron. A positive imbalance makes Vzz more positive, but uneven p orbitals, which aren't counted, often outweigh it.", "The isomer shift is against a source in Pt, from the density at the nucleus by a straight line that is fitted to the measured shifts of 12 sites. It misses those by nearly a fifth of their range, so the shift isn't given as a value."]}, "run_times": {"this_property": ["r²SCAN single point with electric field gradients (12 atoms, 520 k-points): 2.0 min on 4 vCPUs (Intel Xeon).", "r²SCAN single point with electric field gradients on a coarser k-mesh as a check (12 atoms, 270 k-points): 1.7 min on 4 vCPUs (Intel Xeon).", "r²SCAN single point (12 atoms, 270 k-points): 25 s on 16 vCPUs (AMD EPYC).", "Together these used 21 vCPU-minutes."]}}